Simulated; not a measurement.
{"formula": "Na2Ge3P3", "space_group": "C2/m", "property": "point defect", "of": {"defect": "O on P's site", "site": ["P", "4i", 0.2522, 0, 0.804]}, "method": {"name": "HSE06 supercell at one k-point, with the atoms held where r²SCAN left them after a search in PBEsol, and corrected for its size", "program": "VASP 6.6.1, with our DFT code for the band gap and the permittivities, our DFT code for the step to the valence-band top, and pydefect 0.10.1 for the correction", "known_error": "Twenty donors' levels were 0.13 eV from measured ones on average, but the eight deeper than 0.1 eV were 0.3 off and the worst 1.2. Any check of this hybrid's levels against measurement, here or in the notes, used r²SCAN's step from the supercell's highest filled level to the valence-band top. None was repeated with the hybrid's own step, which is used here. That step is calculated in our DFT code, and is taken to be the same in VASP."}, "notes": ["Charges from +1 to −1 were calculated, in a supercell of 48 atoms whose images lie 10.3 Å apart. There, at one mean-value k-point, away from Γ, VASP relaxed twelve defect structures with PBEsol, and then, with r²SCAN, the best at each charge that the defect held. A relaxation stops, often at its first step in the second functional, once it is predicted to gain under 4 meV more in the first or 8 meV in the second, and that gain is counted. One that runs out of steps may have up to 50 meV left. The size correction (after Kumagai and Oba) uses a static permittivity of 11.3 to 13.0 by axis. Of three sites it is on the one that is lowest at a charge of +1, by 0.35 and 0.65 eV in PBEsol. Its other charges were started only there, and on another site its levels may differ.", "Only the nearest neighbours are listed, so longer bonds may be left out.", "The remaining notes are on the crystal's structure and ground state.", "The gap in r²SCAN is typically 20 to 30% too narrow, by our tests."], "values": {"host_band_gap_eV": 1.73, "stable_charges": [1, -1], "transition_levels": [{"charges": "+1/-1", "above_valence_band_eV": 1.15, "below_conduction_band_eV": 0.57}]}, "structure": {"cell": {"a": 17.614, "b": 3.615, "c": 11.374, "beta": 93.06}, "sites": [["Na", "4i", 0.1531, 0, 0.0345], ["Na", "4i", 0.1674, 0, 0.3608], ["Ge", "4i", 0.01, 0, 0.207], ["Ge", "4i", 0.0433, 0, 0.5885], ["Ge", "4i", 0.3273, 0, 0.2376], ["P", "4i", 0.2522, 0, 0.804], ["P", "4i", 0.373, 0, 0.4373], ["P", "4i", 0.4356, 0, 0.1288]], "relaxed_in": "r²SCAN", "starting_structure": "a calculated one from the Open Quantum Materials Database"}, "ground_state": {"method": "r²SCAN", "program": "our DFT code", "energy_above_hull_meV_per_atom": 0, "magnetic_order": "none"}, "notes_on_the_results": {"notes": ["VASP then ran HSE06 on four of the defect's structures and on the perfect cell, with the atoms held. Those are the states that were stable in r²SCAN or might become so, and the hybrid hasn't tested any other charge. The valence-band top is the perfect cell's highest level, moved by HSE06's own step from its k-point to the true top, and the gap of 1.7 eV is HSE06's by our DFT code. The step from the perfect cell's highest filled level to the valence-band top is 0.50 eV, by two HSE06 runs in our DFT code on r²SCAN's structures: the perfect supercell at its one k-point, and the crystal's own cell on a k-mesh. Having only one k-point shifts that level, usually downwards through the exact exchange, and counting the step from it cancels that error.", "As the Fermi level rises through the gap, the defect's charge goes from +1 to −1. (+1/−1) lies 1.15 eV above the valence-band top and 0.57 eV below the conduction-band bottom. It takes more than one electron at once (negative U), and there the charge 0 lies 0.31 eV higher.", "Counting from the valence-band top, the study from r²SCAN's energies, in the same gap, has (+1/−1) at 1.06 eV.", "At a charge of +1, it has 2 Ge at 1.91 Å, where P had 2 Ge at 2.32 Å, and lies 0.6 Å off the site. At a charge of −1, it has 1 Ge at 1.80 Å, where P had 2 Ge at 2.32 Å (of which 1 Ge is now 3.06 Å away), and lies 1.0 Å off the site, and one Na atom has moved 0.9 Å towards the defect's site."]}, "run_times": {"this_property": ["Our DFT code, r²SCAN single point (16 atoms, 48 k-points): 19 s on 4 vCPUs (Intel Xeon).", "Our DFT code, HSE06 single point with band energies (16 atoms, 60 k-points, bands at 6 k-points): 2.5 min on 32 vCPUs (Intel Xeon).", "Our DFT code, r²SCAN single point with band energies (16 atoms, 60 k-points, bands at 4 k-points): 24 s on 4 vCPUs (Intel Xeon).", "Our DFT code, r²SCAN DFPT Γ-point phonons, permittivity and Born charges with their ground state (16 atoms, 60 k-points, further k-points of its own for the field's response): 80 s on 16 vCPUs (AMD EPYC).", "pydefect, finite-size charge corrections, 19 runs: 2 to 3 s each on 4 vCPUs (AMD EPYC), summing to 40 s.", "Our DFT code, HSE06 single point of the perfect supercell for the step to the valence-band top (48 atoms, 1 k-point): 19 s on 16 vCPUs (Intel Xeon).", "Our DFT code, HSE06 single point with band edges for the step to the valence-band top (16 atoms, 63 k-points): 34 s on 16 vCPUs (Intel Xeon).", "Its runs, timed or not, include those on the perfect crystal, and the semilocal search for the defect's structures."]}}